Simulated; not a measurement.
{"film": "amorphous InGaZnO₄ of low density (5.24 g/cm³)", "defect": "one added H", "series": "Added H atoms in amorphous InGaZnO₄ of low density (5.24 g/cm³), from site to site", "method": "Plane-wave PAW DFT in our DFT code, at the one k-point (¼, ¼, ¼) and at the film's own fixed lattice. r²SCAN found the structures, with the middle of a smooth cutoff at 330 eV in the searches and then at 540 eV. HSE06, DD-PBE0 and HISS are single points at those structures, at 510 eV. DD-PBE0 has 1/ε∞ = 0.307 of exact exchange, by the film's calculated ε∞, and HISS is a double range-separated hybrid. An even number of electrons was relaxed without spin, and then tested for a lower magnetic state in r²SCAN, but in the hybrids only at saddles with a narrow gap. \"HSE06, relaxed\" is no single point, but has each structure converged again in HSE06. At each charge DFT relaxed starting structures about the site, and for a full shell that stayed there a learned potential proposed more. The lowest form at the site was taken, which needn't be the lowest in the cell. Where hops were searched, it then settled, step by step, into any lower minimum that it reaches with its electrons kept, either over less than 0.2 eV or, if that minimum is no hop away, by a way no higher than its lowest hop. Values are for the settled form unless they say otherwise. H was searched throughout one sphere, of radius 3.5 Å about an O, so its forms lie at different places. At +1 it's a hydroxyl. At −1 it was searched as H⁻ on metal, and separately as a hydroxyl beside two electrons that metals trap within 4.2 Å of the H, and a level takes the lower of those in each method unless it says otherwise. That second search mostly began by drawing two metals together as the O between them made way. It had no learned potential, hops or settling, so how fast its form arises is unknown, and charge 0 wasn't started from it. A formation energy has the Fermi level at the conduction edge, counts O from ½O₂ and H from ½H₂ at rest, and has Kumagai and Oba's correction for a charge's images. A level (q/q′) is the Fermi level at which those charges tie. Levels are counted from the same method's conduction edge in the perfect cell, with its atoms at rest, so a negative one is in the gap and a positive one in the band. That edge is at Γ, from a 2×2×2 mesh. Electrons that spread over more than a quarter of the atoms are the band's, and give no value. Atoms' shares and charges, lengths and harmonic wavenumbers are r²SCAN's. A free energy adds the ideal gas and three modes for each atom that comes or goes, and no other change in the film's vibrations or edges. To see whether the glass itself had relaxed, each full shell's form was undone, with any missing O put back in the best of up to 25 holes. A form one hop away wasn't, and may include such a gain. It's the end of one of the lowest few hops, and others may end lower. In, Ga and Zn count as bonded to O within 2.65, 2.35 and 2.5 Å, and to H within 2.45, 2.2 and 2.25. A bond to O is broken or made if it passes that by 0.15 Å on both sides. Coordinates are in Å from the O, the vacant site, the H or the middle of two H.", "film's_making": "The film is modelled by 8 cubic, periodic and stoichiometric cells of 168 atoms, with no surface and no hydrogen of their own. A learned potential cooled each from a melt, at 10 K/ps from 1,900 to 700 K, in a swollen box that it then released, which left it less dense, with wider voids. r²SCAN relaxed the cells to zero pressure, though a cube keeps a shear stress of about 1 GPa, and aged them: it put a vacancy (neutral, and +2) or a proton at each O, or a hydride beside each metal atom, relaxed, undid that and relaxed again, and kept any form that was over 0.04 eV lower with no O–O or metal–metal bond. A wider search can still find lower ones. A sputtered or ALD film isn't made so, and its structure may differ.", "known_errors": "At 34 sites r²SCAN's search was repeated with twice the effort and another seed. Of their 60 forms, 49 kept their energy within 0.05 eV. Seven came out lower, by up to 0.4 eV (about 30% of r²SCAN's gap), and four higher, by up to 0.75. Forms in five compositions were relaxed again in cells eight times as large, in r²SCAN at the lower cutoff and with no new search. Some bare vacancies then gave their electrons to the band, and fell by 0.4 to 1.5 eV (30% of r²SCAN's gap or more), so the small cell can hold forms that a film wouldn't. They were all three neutral ones whose filled level lay within 0.3 eV of the conduction edge, three of 13 from there to 0.7, and seven of nine at +1 within 0.6, but none of 13 deeper forms. With electrons kept at the defect, 39 levels moved by 0.05 eV (root mean square; 4% of that gap), and 81 formation energies by 0.06, but 20 others, in which more than five atoms move over 0.5 Å, by 0.18 (15%). At the same structures, 16 r²SCAN levels differed in VASP by 0.04 eV, and 40 formation energies by 0.07 (root mean squares; 3 and 5% of the gap). From each method's conduction edge, 29 levels lay on average 0.57 eV higher in r²SCAN than in the RPA with G₀W₀'s edge, and 0.40 higher in HSE06 (19 and 14% of G₀W₀'s gap). DD-PBE0's and HISS's differed from the RPA's by 2 and 5% of it (root mean squares), though their gaps are 17% wider. Those tests were made before the hydroxyl was searched at −1. With about twice the starts its energy stayed within 0.05 eV at 17 of 24 sites, fell at six, by up to 0.3 eV (about 25% of r²SCAN's gap), and rose at one, by 0.4. A site then also starts from the whole cell's other minima, which lowered about one in eight, by a median of 0.3 eV and up to 1.2. Others may be missed by as much. In cells eight times as large, 20 forms with two electrons trapped beside one H were relaxed again too. Five of the nine whose filled level lay over r²SCAN's conduction edge or within 0.3 eV of it gave them to the band, but none of 11 deeper ones. With their electrons kept, their levels moved by 0.05 eV (root mean square; 3% of r²SCAN's gap). With the hydroxyl, 13 r²SCAN levels differed in VASP by 0.02 eV (2% of the gap), and 11 lay on average 0.57 eV over the RPA's, HSE06's 0.36 over, DD-PBE0's 0.04 under and HISS's 0.06 over (19, 12, 1 and 2% of G₀W₀'s gap). The correction for images puts its whole charge at the H, which by a model of two point charges lowers its level by about 0.02 eV.", "lab_check": "We found no measured thermodynamic level or formation energy of this defect in an amorphous film, so those and their trends with composition are unchecked. r²SCAN and HSE06 make H a shallow donor in crystalline ZnO, In₂O₃ and β-Ga₂O₃, as H or muonium is observed to be, while DD-PBE0 and HISS put its (+1/−1) level 0.3 eV under β-Ga₂O₃'s conduction edge. In dense amorphous InGaZnO₄ each method makes the lowest H⁺ stabler than the lowest H⁻ up to the conduction edge, in all eight cells, and in HSE06 no neutral atom was stable at any of 58 sites, as measured carriers and muons imply. A hydroxyl beside two trapped electrons, which was searched after that check, is stabler than the cell's lowest H⁺ at the edge in one of them in DD-PBE0 and HISS, and in none in r²SCAN or HSE06. With no bar set, H⁻'s filled level there (at the 50 or so sites where it stood out from the valence band) was on average 27% shallower in HSE06 than a measured state that grows with H but may be OH's, and 3 to 6% deeper in HISS and DD-PBE0. Five of hydrogen's harmonic wavenumbers in crystalline ZnO and In₂O₃ were 5.3% from measured ones in r²SCAN (root mean square, with the stretches' anharmonicity taken out), which just misses our bar of 5%. HSE06's gap of amorphous InGaZnO₄ is 21% under measured ones, and DD-PBE0's and HISS's are 8 to 9% over.", "cell": {"atoms": "In24 Ga24 Zn24 O96", "side_Å": 13.5, "film's_density_g/cm³": 5.24}, "site": "cell 4, site 157, an O that was chosen at random, apart from its cell's others", "cell's_gap_eV": {"r²SCAN": 1.56, "HSE06": 2.66, "DD-PBE0": 3.91, "HISS": 3.53, "HSE06, relaxed": 2.73}, "calculated_static_permittivity_in_the_correction": 10.0, "charges": [{"charge": "+1", "starting_structures": "49, of which 13 went to another place or bonding", "hydrogen_is": "a hydroxyl", "hydrogen": [{"nearest_O_Å": 0.97, "next_O_Å": 2.48, "between_those_O_Å": 2.82, "nearest_O's_metals": "Zn at 1.97 Å (4 O), Zn at 2.17 Å (4 O), In at 2.20 Å (5 O)", "Bader_charge_e": 0.58}], "from_the_chosen_site_Å": 3.2, "film's_change": {"furthest_move": "Zn by 0.19 Å"}, "atoms_within_3.5_Å_xyz": "H 0.00 0.00 0.00; O -0.39 0.16 0.87; Zn -2.32 -0.05 0.58; O 1.57 -1.85 0.54; In 1.19 -0.63 2.19; Zn -0.53 2.31 1.11; O 1.96 0.36 -1.71; Zn 2.22 1.66 -0.35; O -0.20 -1.31 -2.47; In 1.57 -1.99 -1.50; O -2.26 1.91 0.25; O 2.35 1.00 1.58; O -0.66 1.86 -2.48; O -2.83 -0.51 -1.42; O 0.73 3.14 -0.05; Zn -2.36 1.46 -1.78; In 0.31 0.42 -3.46", "H's_wavenumbers_cm⁻¹": [3676, 924, 685], "formation_energy_eV": {"r²SCAN": -0.66, "HSE06": -0.46, "DD-PBE0": 0.03, "HISS": -0.19, "HSE06, relaxed": -0.42}, "of_which_the_images'_correction_in_r²SCAN_eV": 0.15, "to_add_for_a_free_energy_eV": {"for its H, against 0.05 bar of H₂": {"100 °C": 0.44, "250 °C": 0.57}}}, {"charge": "0", "searched_without": "any start from the hydroxyl beside trapped electrons, which with one electron may be a form too, and the lowest", "starting_structures": "2, of which 1 gave electrons to the conduction band", "hydrogen_is": "H on metal", "hydrogen": [{"nearest_O_Å": 2.387, "its_metals": "Zn at 1.76 Å (4 O)", "Bader_charge_e": -0.1}], "from_the_chosen_site_Å": 2.74, "film's_change": {"furthest_move": "Zn by 0.16 Å"}, "formation_energy_eV": {"r²SCAN": 1.98, "HSE06": 2.25, "DD-PBE0": 2.29, "HISS": 2.33, "HSE06, relaxed": 2.23}}, {"charge": "−1", "searched_as": "H⁻ on metal", "starting_structures": "45, of which 16 went to another place or bonding and 4 gave electrons to the conduction band", "hydrogen_is": "H on metal", "hydrogen": [{"nearest_O_Å": 2.709, "its_metals": "Zn at 1.60 Å (3 O)", "Bader_charge_e": -0.45}], "from_the_chosen_site_Å": 2.81, "film's_change": {"furthest_move": "Zn by 0.95 Å", "move_over_0.5_Å": "1 Zn", "bonds_broken": "1 Zn–O"}, "atoms_within_3.5_Å_xyz": "H 0.00 0.00 0.00; Zn -0.52 1.43 0.49; Zn -1.86 -1.68 -0.74; Ga -0.74 0.71 -2.50; O -0.91 -1.13 -2.29; O -1.41 -2.05 1.13; O -1.56 1.92 -1.41; O 0.75 2.61 1.23; O 1.06 1.07 -2.59; O -2.35 1.29 1.33; Zn 0.69 -2.21 -2.01; In 2.71 0.54 -1.38; O 3.02 0.70 0.61; O 2.34 -1.49 -1.55; In 0.34 -2.96 1.39", "H's_wavenumbers_cm⁻¹": [1590, 574, 535], "highest_filled_Kohn–Sham_level_with_over_8%_on_H,_where_near_or_over_the_valence_edge_eV": {"r²SCAN": -0.91, "HSE06": -1.87, "DD-PBE0": -3.06, "HISS": -2.6, "HSE06, relaxed": -1.91}, "formation_energy_eV": {"r²SCAN": 1.36, "HSE06": 1.22, "DD-PBE0": 0.71, "HISS": 0.94, "HSE06, relaxed": 1.18}, "of_which_the_images'_correction_in_r²SCAN_eV": 0.14, "a_lower_form_one_hop_away": {"hop": "H moves among the metals", "barrier_in_r²SCAN_eV": 0.24, "formation_energy_eV": {"r²SCAN": 1.0, "HSE06": 0.88, "DD-PBE0": 0.35, "HISS": 0.52, "HSE06, relaxed": 0.84}}, "to_add_for_a_free_energy_eV": {"for its H, against 0.05 bar of H₂": {"100 °C": 0.28, "250 °C": 0.39}}}, {"charge": "−1", "searched_as": "a hydroxyl beside two trapped electrons", "starting_structures": "92, of which 21 gave electrons to the conduction band, 26 went to another place or bonding and 7 trapped their charge elsewhere in the film", "hydrogen_is": "a hydroxyl", "hydrogen": [{"nearest_O_Å": 0.975, "next_O_Å": 2.34, "between_those_O_Å": 3.26, "nearest_O's_metals": "Ga at 1.89 Å (4 O), In at 2.31 Å (4 O)", "Bader_charge_e": 0.63}], "trapped_electrons": {"of_the_highest_filled_level": "In with 4 O has 24% (and gains 0.74 e), Zn with 3 O has 18% (and gains 0.34 e)", "closest_of_those_metals": "In–Zn at 2.64 Å, against 5.06 in the perfect film"}, "from_the_chosen_site_Å": 3.47, "film's_change": {"furthest_move": "In by 2.12 Å", "move_over_0.5_Å": "1 In and 2 O", "bonds_broken": "1 In–O, 1 Ga–O and 1 Zn–O", "bonds_made": "2 In–O"}, "atoms_within_3.5_Å_xyz": "H 0.00 0.00 0.00; O 0.75 -0.52 0.34; O -1.96 0.38 -1.22; Ga 1.28 -0.38 2.16; In 2.66 -0.06 -0.88; O 2.20 1.85 -0.01; Zn -2.24 -1.38 -1.64; O 1.63 -0.19 -2.79; Ga 1.17 -3.00 0.42; O 1.10 -2.25 2.27; O 0.41 0.67 3.36; O 2.34 -2.39 -0.89", "H's_wavenumbers_cm⁻¹": [3597, 906, 675], "trapped_electrons'_Kohn–Sham_level_eV": {"r²SCAN": -0.23, "HSE06": -0.83, "DD-PBE0": -1.89, "HISS": -1.29, "HSE06, relaxed": -0.92}, "formation_energy_eV": {"r²SCAN": 0.81, "HSE06": 0.64, "DD-PBE0": 0.13, "HISS": 0.36, "HSE06, relaxed": 0.6}, "of_which_the_images'_correction_in_r²SCAN_eV": 0.11, "to_add_for_a_free_energy_eV": {"for its H, against 0.05 bar of H₂": {"100 °C": 0.44}}, "relaxed_at_+1,_in_r²SCAN_at_the_lower_cutoff": {"over_the_form_given_at_+1_eV": 0.72, "film's_furthest_atom_from_its_first_place_Å": 1.3}}], "level_(+1/−1)_from_the_conduction_edge_eV": {"r²SCAN": 0.73, "HSE06": 0.55, "DD-PBE0": 0.05, "HISS": 0.28, "HSE06, relaxed": 0.51}, "that_level_with_each_form_at_−1_eV": {"searched as H⁻ on metal": {"r²SCAN": 1.01, "HSE06": 0.84, "DD-PBE0": 0.34, "HISS": 0.56, "HSE06, relaxed": 0.8}, "searched as a hydroxyl beside two trapped electrons": {"r²SCAN": 0.73, "HSE06": 0.55, "DD-PBE0": 0.05, "HISS": 0.28, "HSE06, relaxed": 0.51}}, "that_level_with_the_lower_forms_one_hop_away_eV": {"r²SCAN": 0.73, "HSE06": 0.55, "DD-PBE0": 0.05, "HISS": 0.28, "HSE06, relaxed": 0.51}, "stable_charge_at_the_conduction_edge,_before_any_hop": {"r²SCAN": "+1", "HSE06": "+1", "DD-PBE0": "+1", "HISS": "+1", "HSE06, relaxed": "+1"}, "those_methods_agree_on_it": true, "notes": ["In the second form at −1, in r²SCAN, the highest filled level lies over the conduction edge or within 0.3 eV of it, so in a larger cell the band may take its electrons.", "In the second form at −1, a start whose charge was trapped further off, and so doesn't count as this defect's, lay 0.1 eV lower in the search.", "In the second form at −1, the film doesn't go back once the defect is undone, but in r²SCAN stays 0.15 eV over where it began."], "note_on_the_runs": "A run of rough relaxations has up to four, with the time of all and the steps of the longest.", "run_times": ["rough r²SCAN relaxations of a search, in our DFT code, 29 runs (168 to 169 atoms): 66 to 698 s each on 8 vCPUs (AMD EPYC, Intel Xeon).", "relaxations with a learned potential, and not DFT, 2 runs (169 atoms): 6 to 7 s each on one shared H100.", "r²SCAN relaxation and single point, in our DFT code, 5 runs (168 to 169 atoms): 304 to 579 s each on 8 vCPUs (AMD EPYC, Intel Xeon).", "single points in HSE06, DD-PBE0, HISS, with the search for lower states, in our DFT code, 3 runs (169 atoms): 43 to 74 s each on one H200.", "HSE06 relaxation and single point, in our DFT code, 3 runs (169 atoms): 22 to 45 s each on one H200.", "r²SCAN force constants by finite differences, in our DFT code, 3 runs (169 atoms): 258 to 1,344 s each on 8 vCPUs (AMD EPYC, Intel Xeon).", "the molecule H₂ in each method, in our DFT code (2 atoms): 47 s on one H200.", "rough r²SCAN relaxations of a search, in our DFT code, 25 runs (168 to 169 atoms): 203 to 2,536 s each on 4 vCPUs (AMD EPYC, Intel Xeon).", "single points in HSE06, DD-PBE0, HISS, with the search for lower states, in our DFT code, 2 runs (168 to 169 atoms): 43 to 57 s each on one H100.", "HSE06 relaxation and single point, in our DFT code, 2 runs (168 to 169 atoms): 23 to 28 s each on one H100.", "rough r²SCAN relaxations of a search, in our DFT code (168 atoms): 11 s on one H200.", "r²SCAN relaxation and single point, in our DFT code (168 atoms): 18 s on one H200.", "single points in r²SCAN, HSE06, DD-PBE0, HISS, with the search for lower states, in our DFT code (168 atoms): 125 s on one H200.", "single points in HSE06, with the search for lower states, in our DFT code (168 atoms): 43 s on one H100."]}